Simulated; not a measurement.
{"formula": "Rb2CeI6", "space_group": "P2_1/c", "property": "Bader charges", "method": {"name": "r²SCAN+rVV10, with Bader's analysis of the density", "program": "our DFT code", "known_error": "In our tests on over 100 crystals, our DFT code's and VASP's mean charges of an element differed by 0.01 e in the median, and by about 0.3 e at most, in perchlorates, where our DFT code's match a calculation with all the electrons."}, "notes": ["A Bader charge is not an oxidation state: in a salt it's usually smaller, and in an alloy it also counts how the atoms share the space.", "Our own script averages the atoms' charges, and gives any maximum of the density on a bond between two like atoms of a non-metal or metalloid to those atoms.", "The values leave out spin–orbit coupling.", "The remaining notes are on the crystal's structure and ground state.", "r²SCAN leaves the 4f electron of trivalent Ce at the Fermi level, which can make an insulator a metal. A partly filled 4f shell has several states in r²SCAN, and a calculation can end in one that is up to 0.1 eV per atom above the lowest.", "With spin–orbit coupling a gap in r²SCAN+rVV10 is usually too narrow, so it needn't be nearer the real one than the gap without."], "caution": "The crystal's structure or ground state is in some doubt; see the notes after the results.", "structure": {"cell": {"a": 8.055, "b": 8.572, "c": 14.048, "beta": 124.22}, "sites": [["Rb", "4e", 0.2782, 0.0772, 0.7505], ["Ce", "2a", 0, 0, 0], ["I", "4e", 0.1788, 0.0052, 0.2545], ["I", "4e", 0.2284, 0.7018, 0.0346], ["I", "4e", 0.3457, 0.196, 0.0391]], "relaxed_in": "r²SCAN+rVV10", "starting_structure": "a calculated one from the Alexandria database"}, "values": {"mean_charges_e": {"Rb": 0.84, "Ce": 1.85, "I": -0.59}, "mean_basin_volumes_Å3": {"Rb": 30.0, "Ce": 20.2, "I": 53.0}}, "ground_state": {"method": "r²SCAN+rVV10", "program": "our DFT code", "energy_above_hull_meV_per_atom": 20, "magnetic_order": "none"}, "notes_on_the_results": {"notes": ["The remaining notes are on the crystal's structure and ground state.", "The ground state's band edges weren't searched for again with spin–orbit coupling, so its gap with that may be too wide.", "At its size, the gap in r²SCAN+rVV10 is typically 20 to 40% too narrow, by our tests, and can be under half the real one.", "Its Ce comes out tetravalent, with no moment, which is doubtful in a compound without N, O, F or Cl: in our tests Ce was trivalent in all 30 such compounds that had a gap and a measured structure, though most of their formulas ask for that. So the real crystal, if it exists, may have moments on Ce, and then a narrower gap or none, whatever the method's usual error."]}, "run_times": {"this_property": ["Our DFT code, r²SCAN+rVV10 single point with Bader charges (18 atoms, 60 k-points): 70 s on 16 vCPUs (Intel Xeon)."]}}